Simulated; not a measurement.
{"formula": "Pd12Ga3Sb", "space_group": "P4/mmm", "property": "orbital make-up of the electronic states", "method": {"name": "r²SCAN, with Löwdin's projections of the states", "program": "our DFT code", "known_error": "In our tests on 61 crystals, our DFT code and VASP agreed within 0.05 eV on a centre and 1 point on a share nine times in ten, but another choice of orbitals often changes a share by 10 to 60% of itself, and typically moves a centre by 0.1 eV, or by 0.3 for an early metal's d and 0.7 for a metal's p."}, "notes": ["Our DFT code projects the states on free atoms' orbitals, made orthogonal by Löwdin's method, and our own script averages over energy, so counts and shares are approximate.", "A shell's centre is the mean energy of the middle 80% of its filled states, over all its element's atoms, and its marks are the means around their 10% and 90% points. Its count includes its share of the bonds, so a formally empty shell has one too.", "Energies are from the Fermi level, and states are counted down to −12 eV, or −17 for Ga 4s, Ga 4p, Sb 5s and Sb 5p. A shell may have gaps between its marks, so its centre is a mean and needn't be a level. Weight in a distant band can pull a mark far out, and the centre too.", "Densities of states are of both spins, and are converged to about 5%, except beside narrow peaks and in dips. Those at the Fermi level are averaged over about 0.1 eV, so beside a steep edge they take in its tail.", "The rest of the states lies in shells that aren't named, such as most elements' outer s, or in no orbital, as between the atoms. Most metals' empty p shells aren't projected on, so their neighbours' counts and shares take in part of that weight.", "These states are calculated without spin–orbit coupling, which would split Sb 5p."], "structure": {"cell": {"a": 3.931, "c": 15.576}, "sites": [["Pd", "1a", 0, 0, 0], ["Pd", "1b", 0, 0, 0.5], ["Pd", "2g", 0, 0, 0.246], ["Pd", "4i", 0, 0.5, 0.1224], ["Pd", "4i", 0, 0.5, 0.3685], ["Ga", "1c", 0.5, 0.5, 0], ["Ga", "2h", 0.5, 0.5, 0.2419], ["Sb", "1d", 0.5, 0.5, 0.5]], "relaxed_in": "r²SCAN", "starting_structure": "a calculated one from the Alexandria database"}, "values": {"filled_shells": {"Pd 4d": {"electrons_per_atom": 9.3, "centre_eV": -2.73, "lower_mark_eV": -4.7, "upper_mark_eV": -0.8}, "Ga 4s": {"electrons_per_atom": 1.2, "centre_eV": -6.37, "lower_mark_eV": -8.3, "upper_mark_eV": -0.6}, "Ga 4p": {"electrons_per_atom": 1.9, "centre_eV": -3.8, "lower_mark_eV": -5.8, "upper_mark_eV": -1.3}, "Sb 5s": {"electrons_per_atom": 1.6, "centre_eV": -9.73, "lower_mark_eV": -11.5, "upper_mark_eV": -1.2}, "Sb 5p": {"electrons_per_atom": 3.0, "centre_eV": -4.9, "lower_mark_eV": -6.4, "upper_mark_eV": -1.5}}, "states_at_the_fermi_level_per_eV_per_atom": 0.69, "mean_states_per_eV_per_atom_in_ranges_from_the_fermi_level": {"−1.5 to 0 eV": 1.21, "−0.3 to 0 eV": 0.93, "0 to 0.3 eV": 0.43, "0 to 1.5 eV": 0.3}, "shares_at_the_fermi_level_percent": {"Pd 4d": 77, "Ga 4s": 6, "Ga 4p": 5, "Sb 5p": 2, "the rest": 10}, "states_at_the_fermi_level_per_eV_per_atom_of_its_element": {"Pd 4d": 0.71, "Ga 4s": 0.2, "Ga 4p": 0.19, "Sb 5s": 0.041, "Sb 5p": 0.24}}, "ground_state": {"method": "r²SCAN", "program": "our DFT code", "energy_above_hull_meV_per_atom": 50, "magnetic_order": "none"}, "notes_on_the_results": {"notes": ["Within 1.5 eV of the Fermi level the density of states, per eV and atom and averaged over about 0.1 eV, is highest (1.96) at the lower end of that range. Within 1.5 eV of the Fermi level it is lowest (0.13) at +0.45 eV."]}, "run_times": {"this_property": ["Our DFT code, r²SCAN single point with density of states (16 atoms, 243 k-points, 1,445-point k-mesh for the density of states): 19 s on 16 vCPUs (AMD EPYC)."]}}